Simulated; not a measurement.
{"formula": "RbEuGaTe3", "space_group": "Cmcm", "property": "relaxed structure and formation energy", "method": {"name": "r²SCAN+rVV10", "program": "dft"}, "notes": ["A learned potential took the relaxation's first steps, and DFT finished it. No distortion of lower symmetry was looked for, except any that an order of spins or orbitals brings, so the crystal may be unstable against one.", "The hull is built from a list of measured and predicted phases of these elements, in the same method. Most of those were relaxed by a learned potential and then loosely by DFT, which in a few left the potential's cell as it was.", "A label such as Te1 counts that element's sites, in the structure's order.", "Our list of phases has no other structure of this formula, so none was compared.", "r²SCAN can make the volume of a compound of divalent Eu 5% too small."], "caution": "Some of these results are doubtful; see the notes after them.", "values": {"formation_energy_eV_per_atom": -1.176, "energy_above_hull_meV_per_atom": 47, "cohesive_energy_eV_per_atom": 3.47, "band_gap_eV": 0.0, "states_at_fermi_level_per_eV_per_atom": 0.45, "unenhanced_sommerfeld_coefficient_mJ_per_K2_per_mol_of_atoms": 1.07, "density_g_per_cm3": 5.22, "volume_Å3_per_atom": 36.57, "magnetic_order": "antiferromagnetic", "kind_of_order_is_decided_in_this_method": false, "net_moment_μB_per_formula_unit": 0.0, "formation_energy_with_spin_orbit_eV_per_atom": -1.173, "band_gap_with_spin_orbit_eV": 0.0, "states_at_fermi_level_with_spin_orbit_per_eV_per_atom": null, "dimensions_of_bonding": 3, "is_polar": false, "nearest_neighbours_Å": {"Ga–Te": 2.61, "Eu–Te": 3.21, "Rb–Te": 3.68}, "neighbours": {"Rb": "8 Te (6 at 3.68 and 2 at 4.31 Å) and 2 Ga at 4.05 Å [1 more Te at 5.01 Å]", "Eu": "6 Te (2 at 3.21 and 4 at 3.24 Å) [EuTe₆ octahedron, angles 86 to 94°]", "Ga": "4 Te (2 at 2.61 and 2 at 2.79 Å) [GaTe₄ tetrahedron]", "Te1": "2 Ga at 2.79 Å (108° apart), 2 Eu at 3.21 Å and 2 Rb at 3.68 Å", "Te2": "1 Ga at 2.61 Å, 2 Eu at 3.24 Å and 3 Rb (2 at 3.68 and 1 at 4.31 Å)"}, "shortest_distances_of_other_pairs_Å": {"Eu–Ga": 3.88}, "lowest_mixture_of_other_formulas": [{"formula": "RbGaTe2", "space_group": "C2/c", "share_of_atoms": 0.667, "formation_energy_eV_per_atom": -0.849, "structure_is_from": "Alexandria"}, {"formula": "EuTe", "space_group": "Fm-3m", "share_of_atoms": 0.333, "formation_energy_eV_per_atom": -1.973, "structure_is_from": "the Materials Project"}], "energy_above_that_mixture_meV_per_atom": 47}, "structure": {"cell": {"a": 4.521, "b": 15.811, "c": 12.278}, "sites": [["Rb", "4c", 0, 0.2577, 0.25], ["Eu", "4a", 0, 0, 0], ["Ga", "4c", 0, 0.5449, 0.25], ["Te", "4c", 0, 0.9411, 0.25], ["Te", "8f", 0, 0.3643, 0.5728]], "relaxed_in": "r²SCAN+rVV10", "before_relaxation": {"source": "a calculated one from the Open Quantum Materials Database", "space_group": "Cmcm", "cell": {"a": 4.497, "b": 16.45, "c": 12.512}, "sites": [["Rb", "4c", 0, 0.2573, 0.25], ["Eu", "4a", 0, 0, 0], ["Ga", "4c", 0, 0.5477, 0.25], ["Te", "4c", 0, 0.9437, 0.25], ["Te", "8f", 0, 0.3673, 0.574]]}}, "notes_on_the_results": {"notes": ["The values with spin–orbit coupling rest on a further run, with no atom moved and the spins started along c. All the others leave it out. The states vary steeply with energy near the Fermi level, so their average can be far from the density at that level itself.", "The states at the Fermi level are averaged over about 0.1 eV. Its bands overlap so little that this average may be what gives it most of them, so they and the Sommerfeld coefficient are only rough.", "Through its 6 Te, Eu shares edges with 2 Eu and 4 Ga, and corners with 2 Eu (Eu–Te–Eu 146°). Through its 4 Te, Ga shares edges with 4 Eu, and corners with 2 Ga (Ga–Te–Ga 108°). That count leaves out Rb.", "The formation energy is relative to bcc Rb, distorted bcc Eu (antiferromagnetic in r²SCAN+rVV10), α-Ga and trigonal Te.", "The magnetic order is undecided, since the lowest states are too close to rank with confidence.", "It has no gap, as the valence and conduction bands overlap, by at least 0.03 eV. r²SCAN puts europium's filled 4f states too high, which often closes a gap. In that functional the crystal's electrons nearly fill whole bands, so the real one may well be a semiconductor.", "r²SCAN+rVV10 can choose the wrong magnetic order in a metal."], "on_the_method": {"known_error": "On compounds with a large volume per atom in our tests, it missed measured formation enthalpies by 0.06 eV per atom and volumes by 1.7% on average. Its competing phases and elements may have used any of our builds. Put on one zero, their energies agreed within 0.13 meV per atom in nine of ten, but about one magnetic run in fifty ended in another state."}}, "run_times": {"relaxation_and_ground_state": ["The learned potential PET-OMat, first guess at the structure, which DFT may not use (12 atoms): 12 s on 4 vCPUs (AMD EPYC).", "r²SCAN+rVV10 single point (12 atoms, 24 k-points, spin-polarised): 18 s on 4 vCPUs (AMD EPYC).", "r²SCAN+rVV10 single point, 9 runs (spin-polarised, light settings): from 8 s (12 atoms, 96 k-points) to 34 s (24 atoms, 48 k-points) on 16 vCPUs, summing to 2.5 min.", "r²SCAN+rVV10 relaxation, 3 runs (12 atoms, spin-polarised): from 38 s (192 k-points, 2 steps) to 57 s (96 k-points, 7 steps) on 16 vCPUs (Intel Xeon), summing to 2.2 min.", "r²SCAN+rVV10 single point with band energies (12 atoms, 192 k-points, bands at 178 k-points, spin-polarised): 55 s on 16 vCPUs (Intel Xeon).", "r²SCAN+rVV10 single point with density of states (12 atoms, 81 k-points, 648-point k-mesh for the density of states, spin-polarised): 59 s on 16 vCPUs (AMD EPYC).", "r²SCAN+rVV10+SOC single point with density of states (12 atoms, 81 k-points, 648-point k-mesh for the density of states): 6.9 min on 16 vCPUs (AMD EPYC).", "Together these used 3.6 vCPU-hours."]}}